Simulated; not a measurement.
{"formula": "BaInGaF6", "space_group": "P3m1", "property": "point defect", "of": {"defect": "In vacancy"}, "method": {"name": "r²SCAN supercell at one k-point, searched from several starting structures in PBEsol, corrected for its size, and set against HSE06's band edges", "program": "VASP 6.6.1, with our DFT code for the band edges and the permittivity, and pydefect 0.10.1 for the correction"}, "notes": ["Charges from +1 to −1 were calculated, in a supercell of 54 atoms whose images lie 9.9 Å apart. There, at one mean-value k-point, away from Γ, VASP relaxed seven defect structures with PBEsol, and then, with r²SCAN, the best at each charge that the defect held. A relaxation stops, often at its first step in the second functional, once it is predicted to gain under 4 meV more in the first or 8 meV in the second, and that gain is counted. One that runs out of steps may have up to 50 meV left. The size correction (after Kumagai and Oba) uses a static permittivity of 19 to 29 by axis.", "The remaining notes are on the crystal's structure and ground state.", "The gap of a halide in r²SCAN is typically 25 to 35% too narrow, by our tests."], "caution": "Some of these results are doubtful; see the notes after them.", "structure": {"cell": {"a": 5.736, "c": 4.709}, "sites": [["Ba", "1a", 0, 0, 0], ["In", "1b", "1/3", "2/3", 0.4682], ["Ga", "1c", "2/3", "1/3", 0.6732], ["F", "3d", 0.5093, 0.4907, 0.9032], ["F", "3d", 0.8302, 0.1698, 0.4653]], "relaxed_in": "r²SCAN", "starting_structure": "a calculated one from the Alexandria database"}, "values": {"stable_charges": null, "transition_levels": null, "formation_energy_with_fermi_level_at_valence_band_top_eV": null, "formation_energy_with_fermi_level_in_mid_gap_eV": null}, "ground_state": {"method": "r²SCAN", "program": "our DFT code", "energy_above_hull_meV_per_atom": 43, "magnetic_order": "none"}, "notes_on_the_results": {"notes": ["The band edges are HSE06's, by our DFT code, 4.8 eV apart. Aligned by the mean electrostatic potential, HSE06's valence-band top lies 0.38 eV below r²SCAN's, and its conduction-band bottom 0.28 eV above r²SCAN's, whose gap is 4.15 eV with the supercell's settings. Unless it is said below, a deep level stays put while those edges move, so its depth changes by that edge's shift.", "The defect's levels aren't settled, since at a charge of +1 a run didn't finish or didn't settle.", "The study goes on without counting those runs of the defect, so none of the numbers below is settled. As the Fermi level rises through the gap, the defect's charge goes from +1 to 0, then −1. (+1/0) isn't settled: it comes out 0.56 eV above the valence-band top and 4.25 eV below the conduction-band bottom, but would move towards the trapped hole's level by as much as that one is too deep. The crossing (+1/−1) doesn't depend on that, and lies 1.13 eV above the valence-band top. (0/−1) lies 1.70 eV above the valence-band top and 3.12 eV below the conduction-band bottom: its hole traps itself on a single In (one with 9 F neighbours). That comes from the closed shell's own orbital, counted from the band edge, which avoids the self-interaction that spreads such a carrier. This level moves with that edge, so HSE06's shift is no part of its depth. A missing state could only deepen the acceptor level.", "At a charge of −1, its 12 nearest F (at first 2.69 to 3.18 Å away) move about 0.05 Å outwards. At a charge of +1, its 12 nearest F (at first 2.69 to 3.18 Å away) move by up to 0.9 Å outwards and 0.1 Å inwards. At a charge of 0 the defect has the trapped hole. 66% of its orbital is on one In. The In's 9 bonds to F, of 2.64 to 2.88 Å, change by between −0.38 and +0.16 Å. The In moves 0.38 Å relative to those neighbours.", "Formation energy, not settled: −0.61 eV with the Fermi level in mid-gap (−0.46 eV at the valence-band top and −3.01 eV at the conduction-band bottom), under the conditions of growth that favour the defect most, with a chemical potential, counted from the element at 0 K, of 0.00 eV for In, in equilibrium with elemental In. Where the energy is below zero, the defect would form until it had moved the Fermi level. These energies put the crystal 43 meV per atom above its competing phases of other formulas, so it is taken as level with them, which narrows the chemical potentials' range or fixes them.", "At a charge of 0 the defect can capture an electron from the conduction-band bottom, which frees 3.12 eV. Its luminescence isn't settled, since its levels aren't, so these numbers are only for information. The atoms then move, by 6.6 amu^½ Å in mass-weighted distance, and give 1.65 eV to phonons, so the emission peaks at 1.46 eV. Of that relaxation, 0.61 eV is the correction for the cell's size, mostly for the ions' polarisation beyond it. The motion and its forces are only those within the cell. By the forces that set off that motion, the phonons' mean energy is 35 meV, and so the Huang–Rhys factor is 47. That makes the band 0.57 eV wide at half its height in the cold, and 0.74 eV at 300 K. The two states' parabolas cross 0.32 eV up, which is the classical barrier to capture without light. Any error in HSE06's gap passes into these energies.", "At a charge of +1 at least one starting structure didn't settle, or rearranged the whole cell, and is left out."], "on_the_method": {"known_error": "This sort of defect wasn't checked systematically, but donors' levels deeper than 0.1 eV were 0.4 eV from measured ones on average, and anion vacancies' 0.6 eV; formation energies were 0.5 eV off for Schottky and Frenkel pairs, nearly all in halides, and a like calculation of neutral oxygen vacancies was 0.8 eV off."}}, "run_times": {"this_property": ["Our DFT code, r²SCAN single point (9 atoms, 80 k-points): 8 s on 4 vCPUs (Intel Xeon).", "Our DFT code, HSE06 single point (9 atoms, 48 k-points): 15 s on 16 vCPUs (Intel Xeon).", "Our DFT code, r²SCAN single point with band energies (9 atoms, 150 k-points, bands at 4 k-points): 9 s on 4 vCPUs (Intel Xeon).", "Our DFT code, r²SCAN DFPT Γ-point phonons, permittivity and Born charges with their ground state (9 atoms, 80 k-points, further k-points of its own for the field's response): 34 s on 16 vCPUs (Intel Xeon).", "pydefect, finite-size charge corrections, 13 runs: 2 to 3 s each on 4 vCPUs, summing to 30 s.", "Its runs, timed or not, include those on the perfect crystal, and any on an element, but not those behind its hull of competing phases."]}}